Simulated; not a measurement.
{"formula": "Pd3Sn", "space_group": "Pm-3m", "property": "Seebeck coefficient against doping and temperature", "of": {"carriers": "holes"}, "method": {"name": "Boltzmann equation at a constant relaxation time, on HSE06's bands with spin–orbit coupling, as our own script fitted them to its levels and r²SCAN's", "program": "The DFT code and BoltzTraP2 26.3.1", "known_error": "In our tests on five undoped semimetals at 300 K, it had the wrong sign in two, and missed the measured coefficients by 8 to 79 μV/K, while it gave another, Fe₂VAl, a false gap of about 1 eV. In later tests with the DFT code on ScAs and WSi₂, whose bands overlap by over 1 eV, it had the right signs, and missed their small coefficients by up to 7 μV/K. Our only test on a doped crystal whose bands overlap by over 0.1 eV in r²SCAN was Cu₃SbSe₄, which is really a semiconductor, and there it missed measured coefficients by up to 370 μV/K."}, "notes": ["Each mass is that of one parabolic band with as many holes and the same conductivity or Seebeck coefficient. Those are of the holes alone, and count the undoped crystal's own among them.", "While one sign of carrier conducts, the coefficient depends on how the relaxation time changes with energy, and not on its length. The second set of values has scattering in proportion to the density of states, which in doped crystals missed measurements by more, nearly always falling short, and sometimes had the wrong sign. Among undoped semimetals it had the measured sign in CoSi, NbP, NbAs, TaAs and ScAs, but on r²SCAN's bands not in Fe₂VAl.", "Doping only moves the Fermi level in the static crystal's bands, which is crude at 10²¹ per cm³. Phonon drag and polarons are left out, and whether the crystal can be so doped or so heated isn't calculated."], "caution": "Some of these results are doubtful; see the notes after them.", "values": {"seebeck_coefficient_microvolt_per_K": null}, "structure": {"cell": {"a": 4.002}, "sites": [["Pd", "3c", 0, 0.5, 0.5], ["Sn", "1a", 0, 0, 0]], "relaxed_in": "r²SCAN", "starting_structure": "a measured one from the Crystallography Open Database"}, "ground_state": {"method": "r²SCAN", "program": "dft", "energy_above_hull_meV_per_atom": 0, "magnetic_order": "none"}, "notes_on_the_results": {"notes": ["The fit to HSE06's levels misses by more than our check allows. So the figures are only a guide, and aren't counted as this crystal's values.", "The bands are r²SCAN's, corrected by a fit to HSE06's own levels at 70 k-points. Near the edges the fit misses a point that is left out of it by about 35 meV, on average.", "The bands have an overlap of 0.95 eV, against an overlap of 0.62 eV in r²SCAN with spin–orbit coupling. A narrow gap or an overlap can change much with the method, and these results with it.", "Within 0.3 eV of their top, the valence bands have maxima at a point near k = (0.34, 0.34, 0.34) (8 valleys) and at a point near k = (0.5, 0.5, 0.29) (6 valleys, 0.30 eV lower). Here k is in the reciprocal axes of the conventional cell. Near the valence band's top the fit misses one of HSE06's own levels by 67 meV, so a valley there may be only the fit's, and the holes' masses and coefficients may be well off. Valleys with a barrier of under 15 meV between them count as one.", "BoltzTraP2 interpolated the bands from 688 k-points that symmetry leaves distinct, and misses further points in and around the overlap by about 4 meV.", "If the real crystal has a gap, even HSE06 may leave it too narrow or closed, since the structure was relaxed without one, which can move the bonds that set it.", "The undoped crystal's own electrons and holes change the coefficient by 10 μV/K or more up to 10²¹ per cm³ at 300 K, up to 10²¹ at 600 K and up to 10²¹ at 900 K, and the second set's often at heavier doping and lower temperature too. Those values hang on the overlap, and on giving electrons and holes the same relaxation time.", "The undoped values hang on the overlap, and the coefficient above all on the assumption that electrons and holes have the same relaxation time.", "The highest power factor is sought among the dopings of 10¹⁷ to 10²¹ per cm³ that give the coefficient the carriers' own sign, and leave the Fermi level within 0.5 eV of the overlap. At 300, 600 and 900 K its coefficient is under 100 μV/K in size, so the carriers' own conduction of heat would leave a poor thermoelectric.", "The remaining notes are on the crystal's structure and ground state.", "Learned potentials relaxed some other structures of this formula and put them higher, and DFT didn't calculate them, so one may still be lower.", "Spin–orbit coupling takes the ground state's density of states at the Fermi level from 0.21 to 0.16 per eV per atom."]}, "run_times": {"this_property": ["r²SCAN+SOC single point with band energies, 5 runs (4 atoms, 864 k-points): from 10 s (bands at 10 k-points) to 16 s (bands at 34 k-points) on 4 vCPUs (AMD EPYC), summing to 63 s.", "r²SCAN+SOC single point with band energies, 5 runs (4 atoms, 864 k-points): from 8 s (bands at 121 k-points) to 10 s (bands at 184 k-points) on 16 vCPUs (AMD EPYC), summing to 42 s.", "Gaussian-process model of a hybrid's correction to the bands, 5 runs: 2 to 3 s each on 4 vCPUs (Intel Xeon), summing to 11 s.", "HSE06+SOC single point with band energies, 4 runs (4 atoms, 5×5×5 k-mesh, light settings): from 2.7 min (bands at 14 k-points) to 3.9 min (bands at 18 k-points) on 16 vCPUs (AMD EPYC), summing to 13 min.", "BoltzTraP2, band interpolation and Boltzmann transport (4 atoms, 10 bands, 688 irreducible k-points): 47 s on 4 vCPUs (Intel Xeon).", "BoltzTraP2, band interpolation and search for valleys (4 atoms, 10 bands, 688 irreducible k-points): 38 s on 4 vCPUs (Intel Xeon).", "Together these used 3.8 vCPU-hours."]}}